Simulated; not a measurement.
{"step": "SiH2F* → SiHF* + H*", "face": "tetragonal WSi₂(112)", "about": "Part of a network of reactions for the thermal atomic layer deposition of WSi2 on itself. The slab was cut from the crystal at rev-vdW-DF2's lattice (a = 3.226, c = 7.858 Å), and is 8.4 Å thick, with its lowest 57% of atoms held and Si outermost. In rev-vdW-DF2 it had the lowest surface energy of 19 endings of 9 low-index faces that aren't polar, each in its smallest cell, at chemical potentials midway between those of the film's equilibria with its two neighbouring solids. In rev-vdW-DF2's tests of this slab with Cl, CO and an adatom, a finer k-mesh than the energies' moved an energy of adsorption by up to 0.005 eV (0.3%), a wider cell (where the site was the same) by 0.04 eV (2.4%), and more held layers by 0.09 eV (5.5%), where the percentages are of those energies' mean size. Its outer atoms shift off their symmetric places, in patterns that lie within 0.02 eV a cell of one another. The film is taken to be this form of the crystal, though it may grow in another, or be amorphous.", "method": "Plane-wave PAW DFT in our DFT code. rev-vdW-DF2 made the structures and vibrations, from starts that learned potentials proposed, and r²SCAN+rVV10, optB88-vdW and RPBE are single points on those structures. optB88-vdW is close kin to rev-vdW-DF2, so their agreement shows little, and RPBE has no dispersion, so it binds large fragments too weakly. A star marks what is adsorbed. Each fragment is alone in its cell on a clean face, where a film that grows is crowded and rough. Energies are electronic, with no zero-point energy unless they say so. The slab is W24Si60, with its lowest 48 atoms held, in a cell of 1.24 nm² by 25 Å, with a dipole correction. Its k-mesh is 2×2 shifted for structures and 3×3 for energies, which are extrapolated from a Gaussian smearing of 0.2 eV. Each energy had a search for lower electronic states. rev-vdW-DF2's also tested for a magnet, and the other methods have spin only where it found one. Wavenumbers are with the slab held still, so by the reduced mass the stretch of a bond to one of its atoms is too low, by up to about half where that atom is much the lighter. Reactants and products are each at their lowest found, and apart, from runs that aren't among those timed here. Atoms count as bonded within 1.22 times the sum of their covalent radii plus 0.1 Å, and hollows of different stacking aren't told apart.", "search": "The learned potential PET-MAD began 18 scans and 40 guesses with the bonds half made, and refined the lowest, which it also tried at 24 other places. Another learned potential climbed from 32 copies of the lowest tops. DFT tried 4 of the lowest paths, and a lower one may exist. Moves between sites and conformers are taken to be faster than the step. One calculator jumped between all these structures, which is the likely cause of any warning on its trajectory's energy.", "known_errors": ["Against 15 barriers of small molecules on Ru, Rh, Ir and NiAl, derived from measurements (three are those of functionals that match molecular beams, one of them RPBE), the mean absolute error was 0.41 eV (46% of the mean size) in rev-vdW-DF2, 0.50 (55%) in r²SCAN+rVV10, 0.35 (39%) in optB88-vdW and 0.16 (18%) in RPBE. On average rev-vdW-DF2 put the 7 from the gas 0.56 eV (77%) too low, the 5 splittings on the surface 0.29 eV (31%) too low and the 3 recombinations 0.28 eV (22%) too high. In rev-vdW-DF2, 29 differences between them of over 0.2 eV (0.87 on average) were 58% off, and 86% had the right sign. So rev-vdW-DF2 missed our pass mark (0.2 eV and 25%, with differences under 50% off and 85% right in sign). RPBE met it. Trends between faces are barely tested. No measured case had a halogen, a precursor or a large ligand, or was on Mo or a silicide.", "A random 162 steps were searched again on PET-MAD alone, about three times as hard and from another seed. In rev-vdW-DF2 its top was over 0.1 eV lower (about 14% of a typical barrier) in 24, and that much higher in 11. Only 10 of the lower ones were converged saddles that lead to the products, and those were at most 0.5 eV lower.", "As a test of the program alone, VASP made r²SCAN+rVV10 single points on the same structures for 1099 steps of smaller fragments without spin. Its barriers differed from our DFT code's by a mean 0.004 eV (0.6% of their mean size), and by at most 0.03."], "outcome": "The top is a saddle that was converged on DFT's forces, with a negative curvature along its mode. DFT relaxations from its two sides gave the structures before and after it. Those could stop at 0.05 eV/Å, so either may be a shelf and no true minimum.", "top_above_the_reactants_eV": {"rev-vdW-DF2": 0.51, "r²SCAN+rVV10": 0.58, "optB88-vdW": 0.58, "RPBE": 0.62, "range": "0.11 eV, 19% of their mean size (0.07 eV without RPBE)"}, "reaction_energy_eV": {"rev-vdW-DF2": -0.39, "r²SCAN+rVV10": -0.51, "optB88-vdW": -0.31, "RPBE": -0.23, "range": "0.28 eV, 78% of their mean size (0.20 eV without RPBE)", "signs": "agree"}, "rates": {"about": "By transition-state theory, at kT/h over the highest in free energy of the top and the two sides, with no tunnelling, diffusion or count of equivalent paths. Where two fragments meet, a constant is per site, and is to be multiplied by both coverages. The adsorbate's atoms vibrate harmonically on a rigid slab, with imaginary modes and those under 50 cm⁻¹ raised to that, which understates the entropy of what is loosely bound.", "°C": [200, 300, 400], "forward": {"rev-vdW-DF2_zero_point_change_to_the_top_eV": -0.06, "rev-vdW-DF2_prefactor_over_the_top_at_300_°C_per_s": "6.1e+11", "log10_rate_constant_per_s": {"rev-vdW-DF2": [7.0, 7.8, 8.4], "r²SCAN+rVV10": [6.2, 7.2, 7.9], "optB88-vdW": [6.3, 7.2, 7.9], "RPBE": [5.9, 6.9, 7.7], "range": [1.1, 0.9, 0.7], "range_without_RPBE": [0.8, 0.6, 0.5]}}, "backward": {"rev-vdW-DF2_zero_point_change_to_the_top_eV": -0.04, "rev-vdW-DF2_prefactor_over_the_top_at_300_°C_per_s": "3.3e+12", "log10_rate_constant_per_s": {"rev-vdW-DF2": [3.4, 5.0, 6.1], "r²SCAN+rVV10": [1.3, 3.3, 4.7], "optB88-vdW": [3.4, 5.0, 6.1], "RPBE": [4.0, 5.5, 6.5], "range": [2.7, 2.2, 1.8], "range_without_RPBE": [2.1, 1.7, 1.4]}}}, "in_rev-vdW-DF2": {"apart": {"SiH2F*": "Si to 1 Si", "SiHF*": "Si to 1 Si and 1 W", "H*": "H to 1 Si"}, "along_the_path": {"before": {"eV_against_the_top_on_the_structures_mesh": -0.53, "parting_Si2–H3_Å": 1.5, "bonded": "Si to 1 Si"}, "top": {"eV_against_the_top_on_the_structures_mesh": 0.0, "parting_Si2–H3_Å": 1.66, "bonded": "Si to 2 Si; H to 1 Si"}, "after": {"eV_against_the_top_on_the_structures_mesh": -0.77, "parting_Si2–H3_Å": 3.46, "bonded": "Si to 2 Si; H to 1 Si"}}, "at_the_top": {"bonds_to_the_slab_Å": {"Si2–Si(s)": [2.37, 2.66], "H3–Si(s)": [1.86]}, "own_bonds_Å": {"F1–Si2": 1.63, "Si2–H3": 1.66, "Si2–H4": 1.5}, "bader_charge_e": -0.21, "bader_charges_e": {"F1": -0.86, "Si2": 1.85, "H3": -0.58, "H4": -0.62}, "work_function_eV": {"clean": 4.63, "with_it": 4.82}, "largest_move_of_a_slab_atom_Å": 0.41, "wavenumbers_cm-1": "92i 56 153 199 281 482 688 766 795 955 1074 2096", "structure_Å": "F1 0.00 0.00 2.88; Si2 -0.91 -0.80 1.80; H3 -1.93 0.47 1.50; H4 -1.82 -1.76 2.52; Si(s) -2.03 -1.36 -0.55; Si(s) 0.44 -1.86 0.16; Si(s) -2.75 1.30 0.04"}}, "doubts": ["Some of these results are doubtful; see the notes after them."], "notes_on_the_results": {"doubts": ["SiHF* moves distant atoms of the slab by up to 0.45 Å, so its energy may include a change of the face itself."]}, "run_times": ["a search for a fragment's poses with the learned potential PET-MAD (88 atoms): 211 s on 16 vCPUs (AMD EPYC).", "a search for a step's saddles with the learned potential PET-MAD (88 atoms): 936 s on 16 vCPUs (AMD EPYC).", "rev-vdW-DF2 search for a saddle and its ends in our DFT code, with the learned potential PET-MAD choosing the steps, 2 runs (88 atoms): 604 to 1,037 s each on 16 vCPUs (AMD EPYC).", "rev-vdW-DF2 relaxation of a slab in our DFT code (84 atoms): 26 s on 16 vCPUs (AMD EPYC).", "rev-vdW-DF2 single point on a slab in our DFT code, with a search for lower electronic states, 3 runs (84 to 88 atoms): 16 to 280 s each on 16 vCPUs (AMD EPYC).", "r²SCAN+rVV10 single point on a slab in our DFT code, with a search for lower electronic states, 2 runs (84 to 88 atoms): 82 to 143 s each on 16 vCPUs (AMD EPYC).", "optB88-vdW single point on a slab in our DFT code, with a search for lower electronic states, 2 runs (84 to 88 atoms): 29 to 53 s each on 16 vCPUs (AMD EPYC).", "RPBE single point on a slab in our DFT code, with a search for lower electronic states, 2 runs (84 to 88 atoms): 19 to 47 s each on 16 vCPUs (AMD EPYC).", "searches for saddles and their ends with a learned potential, and not DFT (88 atoms): 15 s on one shared H100.", "rev-vdW-DF2 force constants of an adsorbate by finite differences in our DFT code (88 atoms): 280 s on 16 vCPUs (AMD EPYC)."]}